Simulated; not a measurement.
{"series": "the passivants of one bond (at Ge2–Ge106, one of the stack's own Ge–Ge bonds) in a stack of GeO₂ on Ge(001) (model 2), by the passivant", "what_changes": "the passivant", "about": "These values are gathered from the members' own records, and the series may have further members that aren't given here. A pair of members is compared in the methods that have both. The methods disagree on it if two put it in opposite orders, each by more than any stated margin, and it's otherwise too close to tell if one is within that margin. Signs are counted likewise. A percentage is null where the mean size is within the margin. Agreement between methods doesn't show that they're right.", "quantities": [{"quantity": "the binding energy against the free atoms or radicals, in eV, with the Fermi level at mid-gap in Ge", "methods_and_checks": ["Plane-wave PAW DFT, with waves that fade out about a cutoff of 510 eV and end at 561, the one k-point (¼, ¼, ¼) and 0.01 eV of Gaussian smearing. The meta-GGA r²SCAN and the screened hybrid HSE06 each relaxed all the atoms, at a fixed lattice. The learned potential PET-MAD proposed the forms. Each defect is in its lowest held charge, and a group such as OH is whole unless a note says otherwise. A layer's band edges are calculated apart, in the same functional on a k-mesh, and lined up by the potential at its inner atoms. They are the bulk material's, and lack a thin layer's confinement, though a monolayer's are those of the lone sheet. A crystal's have r²SCAN's shift from spin–orbit coupling, which nothing else has, and a glass's lie in the tails of its bands. Against 10 measured activation energies of H₂'s reaction with dangling bonds and of the H's loss, with zero-point terms, HSE06 was 0.35 eV off on average (16% of their size). That missed our marks, but beat predicting no change between like cases. The others' mean misses were: HISS 0.36 eV (17%), r²SCAN 0.39 eV (18%). At the Si and Ge of a channel, its barriers counted from H₂ in the gas were on average 0.33 eV too low (21%), and its energies to free an H atom 0.48 eV too high (18%). Some of the measured barriers count from H₂ dissolved in the oxide, which could move that first error by 0.1 eV (6%) either way. Those are all in Si, SiGe, SiC or SiO₂, and no other material's, passivant's or step's energy was checked. r²SCAN's anharmonic X–H stretches were on average 2.6% from 12 measured ones, some of them on free surfaces. That failed our check, as it did no better between like cases than predicting no change. Against 10 measured levels of dangling bonds at Si and SiC under SiO₂, HSE06 was 0.58 eV off on average (28% of the gap). That failed our check, as it did no better between like cases than predicting no change. On Si its +1/0 levels were on average 0.31 eV too low (28%), and its 0/−1 levels 0.13 eV too high (12%). On SiC those of a C adatom over a second-layer C, which may not be the measured centre, were 2.01 eV too high (62%). Against 46 measured levels of main-group defects in bulk crystals, placed in the middle of such stacks' channels, HSE06 gave a value for 43, and was 0.13 eV off on average (7% of the gap). That missed our marks, but beat predicting no change between like cases. Against 24 measured levels of transition metals placed likewise, HSE06 was 0.18 eV off on average (13% of the gap). That passed our check. Against 9 measured levels in insulators, which are less surely assigned, HSE06 gave a value for 7, and was 0.54 eV off on average (8% of the insulator's calculated gap), mostly too low. That missed our marks, but beat predicting no change between like cases. Against 36 measured valence offsets at insulators, HSE06 was 0.73 eV off on average (36% of their size), mostly too low. That missed our marks, but beat predicting no change between like cases. HSE06's isotropic hyperfine couplings were a median of 22% from 9 measured ones. That missed our marks, but beat predicting no change between like cases. For GeO₂ on Ge(001) (model 2), the HSE06 barrier for holes from Ge into amorphous GeO₂, as a mean over its interfaces, is 0.71 eV (18%) under the median of 3 laboratories' measurements, which span 0.9 eV. "], "members": [{"member": "2 H", "note": "In HSE06's charge +2 the passivant has left the defect's own atoms, and bonds to O152 and O153. In HSE06's charge +1 the passivant has left the defect's own atoms, and bonds to O134 and O153. In HSE06's charge +1 and 0 the named bond is still whole, and another has broken. With the passivant: In charge +2 the atoms ended in different forms in HSE06 and r²SCAN, so part of their difference is one of structure.", "HSE06": 4.75, "HISS": 4.75, "r²SCAN": 4.86}, {"member": "H", "note": "At mid-gap HSE06 has the charge 0 when bare, and +1 with the passivant. In HSE06's charge +1 the passivant has left the defect's own atoms, and bonds to O134.", "HSE06": 2.3, "HISS": 2.28, "r²SCAN": 2.38}], "agreement": {"margin": 0.05, "all methods": {"on_each_member's_sign": {"agree": 2, "disagree": 0}, "on_each_pair's_order": {"agree": 1, "disagree": 0}}, "HISS against HSE06": {"on_each_member's_sign": {"agree": 2, "disagree": 0}, "on_each_pair's_order": {"agree": 1, "disagree": 0}, "mean_difference": -0.01, "mean_absolute_difference_as_percent_of_the_mean_size": 0.3, "mean_absolute_difference_in_changes_between_members_as_percent_of_their_mean_size": 0.8}, "r²SCAN against HSE06": {"on_each_member's_sign": {"agree": 2, "disagree": 0}, "on_each_pair's_order": {"agree": 1, "disagree": 0}, "mean_difference": 0.095, "mean_absolute_difference_as_percent_of_the_mean_size": 2.7, "mean_absolute_difference_in_changes_between_members_as_percent_of_their_mean_size": 1.2}}}, {"quantity": "the energy that passivation takes up, in eV, with atoms exchanged with their elements and the Fermi level at mid-gap in Ge", "methods_and_checks": ["Plane-wave PAW DFT, with waves that fade out about a cutoff of 510 eV and end at 561, the one k-point (¼, ¼, ¼) and 0.01 eV of Gaussian smearing. The meta-GGA r²SCAN and the screened hybrid HSE06 each relaxed all the atoms, at a fixed lattice. The learned potential PET-MAD proposed the forms. Each defect is in its lowest held charge, and a group such as OH is whole unless a note says otherwise. A layer's band edges are calculated apart, in the same functional on a k-mesh, and lined up by the potential at its inner atoms. They are the bulk material's, and lack a thin layer's confinement, though a monolayer's are those of the lone sheet. A crystal's have r²SCAN's shift from spin–orbit coupling, which nothing else has, and a glass's lie in the tails of its bands. Against 10 measured activation energies of H₂'s reaction with dangling bonds and of the H's loss, with zero-point terms, HSE06 was 0.35 eV off on average (16% of their size). That missed our marks, but beat predicting no change between like cases. The others' mean misses were: HISS 0.36 eV (17%), r²SCAN 0.39 eV (18%). At the Si and Ge of a channel, its barriers counted from H₂ in the gas were on average 0.33 eV too low (21%), and its energies to free an H atom 0.48 eV too high (18%). Some of the measured barriers count from H₂ dissolved in the oxide, which could move that first error by 0.1 eV (6%) either way. Those are all in Si, SiGe, SiC or SiO₂, and no other material's, passivant's or step's energy was checked. r²SCAN's anharmonic X–H stretches were on average 2.6% from 12 measured ones, some of them on free surfaces. That failed our check, as it did no better between like cases than predicting no change. Against 10 measured levels of dangling bonds at Si and SiC under SiO₂, HSE06 was 0.58 eV off on average (28% of the gap). That failed our check, as it did no better between like cases than predicting no change. On Si its +1/0 levels were on average 0.31 eV too low (28%), and its 0/−1 levels 0.13 eV too high (12%). On SiC those of a C adatom over a second-layer C, which may not be the measured centre, were 2.01 eV too high (62%). Against 46 measured levels of main-group defects in bulk crystals, placed in the middle of such stacks' channels, HSE06 gave a value for 43, and was 0.13 eV off on average (7% of the gap). That missed our marks, but beat predicting no change between like cases. Against 24 measured levels of transition metals placed likewise, HSE06 was 0.18 eV off on average (13% of the gap). That passed our check. Against 9 measured levels in insulators, which are less surely assigned, HSE06 gave a value for 7, and was 0.54 eV off on average (8% of the insulator's calculated gap), mostly too low. That missed our marks, but beat predicting no change between like cases. Against 36 measured valence offsets at insulators, HSE06 was 0.73 eV off on average (36% of their size), mostly too low. That missed our marks, but beat predicting no change between like cases. HSE06's isotropic hyperfine couplings were a median of 22% from 9 measured ones. That missed our marks, but beat predicting no change between like cases. For GeO₂ on Ge(001) (model 2), the HSE06 barrier for holes from Ge into amorphous GeO₂, as a mean over its interfaces, is 0.71 eV (18%) under the median of 3 laboratories' measurements, which span 0.9 eV. "], "members": [{"member": "2 H", "note": "In HSE06's charge +2 the passivant has left the defect's own atoms, and bonds to O152 and O153. In HSE06's charge +1 the passivant has left the defect's own atoms, and bonds to O134 and O153. In HSE06's charge +1 and 0 the named bond is still whole, and another has broken. With the passivant: In charge +2 the atoms ended in different forms in HSE06 and r²SCAN, so part of their difference is one of structure.", "HSE06": -0.22, "HISS": -0.23, "r²SCAN": -0.19}, {"member": "H", "note": "At mid-gap HSE06 has the charge 0 when bare, and +1 with the passivant. In HSE06's charge +1 the passivant has left the defect's own atoms, and bonds to O134.", "HSE06": -0.03, "HISS": -0.02, "r²SCAN": -0.04}], "agreement": {"margin": 0.05, "all methods": {"on_each_member's_sign": {"agree": 1, "disagree": 0, "too_close_to_tell": 1}, "on_each_pair's_order": {"agree": 1, "disagree": 0}}, "HISS against HSE06": {"on_each_member's_sign": {"agree": 1, "disagree": 0, "too_close_to_tell": 1}, "on_each_pair's_order": {"agree": 1, "disagree": 0}, "mean_difference": 0.0, "mean_absolute_difference_as_percent_of_the_mean_size": 8.0, "mean_absolute_difference_in_changes_between_members_as_percent_of_their_mean_size": 10.5}, "r²SCAN against HSE06": {"on_each_member's_sign": {"agree": 1, "disagree": 0, "too_close_to_tell": 1}, "on_each_pair's_order": {"agree": 1, "disagree": 0}, "mean_difference": 0.01, "mean_absolute_difference_as_percent_of_the_mean_size": 16.0, "mean_absolute_difference_in_changes_between_members_as_percent_of_their_mean_size": 21.1}}}, {"quantity": "the level +1/0 with the passivant, in eV over the valence edge of Ge", "methods_and_checks": ["Plane-wave PAW DFT, with waves that fade out about a cutoff of 510 eV and end at 561, the one k-point (¼, ¼, ¼) and 0.01 eV of Gaussian smearing. The meta-GGA r²SCAN and the screened hybrid HSE06 each relaxed all the atoms, at a fixed lattice. The learned potential PET-MAD proposed the forms. Each defect is in its lowest held charge, and a group such as OH is whole unless a note says otherwise. A layer's band edges are calculated apart, in the same functional on a k-mesh, and lined up by the potential at its inner atoms. They are the bulk material's, and lack a thin layer's confinement, though a monolayer's are those of the lone sheet. A crystal's have r²SCAN's shift from spin–orbit coupling, which nothing else has, and a glass's lie in the tails of its bands. Against 10 measured activation energies of H₂'s reaction with dangling bonds and of the H's loss, with zero-point terms, HSE06 was 0.35 eV off on average (16% of their size). That missed our marks, but beat predicting no change between like cases. The others' mean misses were: HISS 0.36 eV (17%), r²SCAN 0.39 eV (18%). At the Si and Ge of a channel, its barriers counted from H₂ in the gas were on average 0.33 eV too low (21%), and its energies to free an H atom 0.48 eV too high (18%). Some of the measured barriers count from H₂ dissolved in the oxide, which could move that first error by 0.1 eV (6%) either way. Those are all in Si, SiGe, SiC or SiO₂, and no other material's, passivant's or step's energy was checked. r²SCAN's anharmonic X–H stretches were on average 2.6% from 12 measured ones, some of them on free surfaces. That failed our check, as it did no better between like cases than predicting no change. Against 10 measured levels of dangling bonds at Si and SiC under SiO₂, HSE06 was 0.58 eV off on average (28% of the gap). That failed our check, as it did no better between like cases than predicting no change. On Si its +1/0 levels were on average 0.31 eV too low (28%), and its 0/−1 levels 0.13 eV too high (12%). On SiC those of a C adatom over a second-layer C, which may not be the measured centre, were 2.01 eV too high (62%). Against 46 measured levels of main-group defects in bulk crystals, placed in the middle of such stacks' channels, HSE06 gave a value for 43, and was 0.13 eV off on average (7% of the gap). That missed our marks, but beat predicting no change between like cases. Against 24 measured levels of transition metals placed likewise, HSE06 was 0.18 eV off on average (13% of the gap). That passed our check. Against 9 measured levels in insulators, which are less surely assigned, HSE06 gave a value for 7, and was 0.54 eV off on average (8% of the insulator's calculated gap), mostly too low. That missed our marks, but beat predicting no change between like cases. Against 36 measured valence offsets at insulators, HSE06 was 0.73 eV off on average (36% of their size), mostly too low. That missed our marks, but beat predicting no change between like cases. HSE06's isotropic hyperfine couplings were a median of 22% from 9 measured ones. That missed our marks, but beat predicting no change between like cases. For GeO₂ on Ge(001) (model 2), the HSE06 barrier for holes from Ge into amorphous GeO₂, as a mean over its interfaces, is 0.71 eV (18%) under the median of 3 laboratories' measurements, which span 0.9 eV. "], "members": [{"member": "2 H", "note": "In HSE06 these two charges are never the lowest together. In HSE06's charge +2 the passivant has left the defect's own atoms, and bonds to O152 and O153. In HSE06's charge +1 the passivant has left the defect's own atoms, and bonds to O134 and O153. In HSE06's charge +1 and 0 the named bond is still whole, and another has broken. With the passivant: In charge +2 the atoms ended in different forms in HSE06 and r²SCAN, so part of their difference is one of structure.", "HSE06": -0.26, "HISS": -0.2, "TASK": -0.96, "r²SCAN": -0.43}, {"member": "H", "note": "In HSE06 these two charges are never the lowest together. In HSE06's charge +1 the passivant has left the defect's own atoms, and bonds to O134.", "HSE06": 1.74, "HISS": 1.92, "TASK": 1.22, "r²SCAN": 1.41}], "agreement": {"margin": 0.05, "HISS against HSE06": {"on_each_member's_sign": {"agree": 2, "disagree": 0}, "on_each_pair's_order": {"agree": 1, "disagree": 0}, "mean_difference": 0.12, "mean_absolute_difference_as_percent_of_the_mean_size": 12.0, "mean_absolute_difference_in_changes_between_members_as_percent_of_their_mean_size": 6.0}, "TASK against HSE06": {"on_each_member's_sign": {"agree": 2, "disagree": 0}, "on_each_pair's_order": {"agree": 1, "disagree": 0}, "mean_difference": -0.61, "mean_absolute_difference_as_percent_of_the_mean_size": 61.0, "mean_absolute_difference_in_changes_between_members_as_percent_of_their_mean_size": 9.0}, "r²SCAN against HSE06": {"on_each_member's_sign": {"agree": 2, "disagree": 0}, "on_each_pair's_order": {"agree": 1, "disagree": 0}, "mean_difference": -0.25, "mean_absolute_difference_as_percent_of_the_mean_size": 25.0, "mean_absolute_difference_in_changes_between_members_as_percent_of_their_mean_size": 8.0}}}]}